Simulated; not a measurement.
{"material": "AlN with Sr on 8.33% of the cation sites and Ti on 8.33% of the cation sites, stress-free", "series": ["AlN with 4 X on cation sites and 4 Ti on cation sites, in a cell of 48 formula units, stress-free: the element X changes", "AlN with n Sr on cation sites and n Ti on cation sites, in a cell of 48 formula units, stress-free: the number n changes", "AlN with 4 Sr on cation sites and 4 X on cation sites, in a cell of 48 formula units, stress-free: the element X changes"], "method": "Plane-wave PAW DFT in our DFT code, with static nuclei, in a neutral periodic cell of 48 formula units, Al40Sr4Ti4N48. Structures were searched with the learned potential PET-MAD, which also proposed the steps, and relaxed on r²SCAN+rVV10's forces at the k-point (¼, ¼, ¼). Values in r²SCAN, PBEsol and LDA are each relaxed again in that functional, on its own lattice, and HSE06's are single points on the r²SCAN+rVV10 structures. Energies, gaps and charges are taken on four k-points that include Γ, after a search for lower electronic states, which also tries spin in the main method, and in the others if the gap is narrow. A gap is between the last filled and the first empty level there, a defect's included. The smooth cutoff is centred at 570 eV, or 510 eV in HSE06. The cell's size and c/a are free, and it keeps its hexagonal or cubic shape. The cations are in one fixed quasi-random arrangement. Coordinations are Hoppe's effective ones, with their weighted bond lengths. The layered structure is the wurtzite's own cell, relaxed with each column's mean buckling held at zero, so it needn't be a minimum. Rock salt and zinc blende have a quasi-random arrangement of their own. Two cells' levels are lined up by the mean electrostatic potential at their N atoms. There is no vibrational, surface or interface energy.", "known_errors": ["The checks against measurements give mean differences, for r²SCAN+rVV10 unless another method is named. Our marks were set beforehand. A value's is in brackets, and changes between compositions or stresses have to be within 50% of their size, with 80% going the right way.", "The lattice constant a, against AlScN and GaScN films: 0.8% off on 13 values (mark 1%); the changes are 31% off; 9 of 9 go the right way. This met our marks.", "The ratio c/a, against AlScN, AlBN, GaScN and ZnMgO films: 0.9% off on 20 values (mark 1.5%); the changes are 33% off; 12 of 12 go the right way. This met our marks.", "The HSE06 gap, against AlScN, AlBN, AlYN and ZnMgO films: 12% off on 13 values (mark 10%); the changes are 39% off; 7 of 8 go the right way. This missed our marks.", "The dopant's share past which rock salt is lower than wurtzite, against where it first appears in films: 33% off on 4 values (mark 25%). This missed our marks. It's 49% against 35 to 40% in AlScN, 37% against 58% in ZnMgO, and 19% against 30% in AlCrN.", "Other dopants weren't checked, nor the effects of vacancies or strain.", "VASP's r²SCAN+rVV10 differs by 1% on 7 energies (of 339 meV per formula unit on average).", "In undoped crystals, on 33 energies (of 350 meV per formula unit on average), the differences from the RPA are 3% for r²SCAN+rVV10, 5% for r²SCAN, 9% for PBEsol, 6% for LDA and 4% for HSE06.", "A doped cell's stress-free phases are searched twice, the second time harder. So a lower form may remain.", "Another quasi-random arrangement of the dopants changed 36 energies between phases by 5% on average, and 27 meV per formula unit at most."], "energy_over_the_wurtzite_phase_meV_per_formula_unit": {"layered hexagonal (held flat)": {"r²SCAN+rVV10": 263.2, "r²SCAN": 272.5, "PBEsol": 215.2, "LDA": 214.1, "HSE06": 258.7, "methods_agree_on_the_sign": "yes"}, "rock salt": {"r²SCAN+rVV10": 378.8, "r²SCAN": 419.3, "PBEsol": 279.4, "LDA": 269.8, "HSE06": 377.7, "methods_agree_on_the_sign": "yes"}, "zinc blende": {"r²SCAN+rVV10": 46.8, "r²SCAN": 47.0, "PBEsol": 44.1, "LDA": 44.8, "HSE06": 50.7, "methods_agree_on_the_sign": "yes"}}, "lowest_of_these": {"r²SCAN+rVV10": "wurtzite", "r²SCAN": "wurtzite", "PBEsol": "wurtzite", "LDA": "wurtzite", "HSE06": "wurtzite"}, "changes": {"from": "AlN, stress-free", "the layered hexagonal (held flat) phase's energy over the wurtzite phase's, in meV per formula unit": {"r²SCAN+rVV10": 45.8, "r²SCAN": 45.1, "PBEsol": 30.5, "LDA": 32.9, "HSE06": 42.8, "methods_agree_on_the_sign": "yes"}, "the rock salt phase's energy over the wurtzite phase's, in meV per formula unit": {"r²SCAN+rVV10": 77.9, "r²SCAN": 77.1, "PBEsol": 70.7, "LDA": 75.8, "HSE06": 87.3, "methods_agree_on_the_sign": "yes"}, "the zinc blende phase's energy over the wurtzite phase's, in meV per formula unit": {"r²SCAN+rVV10": -1.1, "r²SCAN": -1.3, "PBEsol": -0.4, "LDA": -0.3, "HSE06": -1.6, "methods_agree_on_the_sign": "too close to tell"}, "the wurtzite phase's gap, in eV": {"r²SCAN+rVV10": -3.02, "r²SCAN": -3.03, "PBEsol": -2.5, "LDA": -2.82, "HSE06": -2.8, "methods_agree_on_the_sign": "yes"}, "the wurtzite phase's last filled and first empty levels, in eV": {"HSE06": [0.92, -1.88]}}, "phases": {"wurtzite": {"search": "PET-MAD relaxed 51 starts, of which 51 kept this phase, and r²SCAN+rVV10 refined 2.", "r²SCAN+rVV10": {"a_A": 3.193, "c_A": 5.062, "c_over_a": 1.586, "mean_u": 0.3843, "least_and_most_buckling_of_a_column_A": [0.27, 0.7], "volume_per_cation_site_A3": 22.34, "by_element": {"Al": {"coordination": 3.9, "bond_A": 1.9, "bader_charge_e": 2.49}, "Sr": {"coordination": 4.1, "bond_A": 2.364, "bader_charge_e": 1.41}, "Ti": {"coordination": 4.0, "bond_A": 1.945, "bader_charge_e": 2.05}, "N": {"coordination": 3.7, "bond_A": 1.907, "bader_charge_e": -2.36}}}, "r²SCAN": {"a_A": 3.197, "c_A": 5.071}, "PBEsol": {"a_A": 3.199, "c_A": 5.062}, "LDA": {"a_A": 3.174, "c_A": 5.02}, "gap_eV": {"r²SCAN+rVV10": 1.87, "r²SCAN": 1.87, "PBEsol": 1.61, "LDA": 1.6, "HSE06": 2.83}}, "layered hexagonal (held flat)": {"r²SCAN+rVV10": {"a_A": 3.38, "c_A": 4.302, "c_over_a": 1.273, "mean_u": 0.5, "least_and_most_buckling_of_a_column_A": [0.0, 0.0], "volume_per_cation_site_A3": 21.28, "by_element": {"Al": {"coordination": 4.3, "bond_A": 1.956, "bader_charge_e": 2.51}, "Sr": {"coordination": 5.0, "bond_A": 2.312, "bader_charge_e": 1.36}, "Ti": {"coordination": 4.8, "bond_A": 1.998, "bader_charge_e": 2.07}, "N": {"coordination": 4.2, "bond_A": 1.964, "bader_charge_e": -2.38}}}, "r²SCAN": {"a_A": 3.384, "c_A": 4.31}, "PBEsol": {"a_A": 3.39, "c_A": 4.292}, "LDA": {"a_A": 3.364, "c_A": 4.251}, "gap_eV": {"r²SCAN+rVV10": 1.45, "r²SCAN": 1.44, "PBEsol": 1.2, "LDA": 1.18, "HSE06": 2.3}, "last_filled_and_first_empty_levels'_shifts_from_the_wurtzite_phase_eV": {"HSE06": [0.55, 0.02]}}, "rock salt": {"search": "PET-MAD relaxed 51 starts, of which 51 kept this phase, and r²SCAN+rVV10 refined 2.", "r²SCAN+rVV10": {"a_A": 4.19, "volume_per_cation_site_A3": 18.39, "by_element": {"Al": {"coordination": 5.5, "bond_A": 2.036, "bader_charge_e": 2.52}, "Ti": {"coordination": 5.4, "bond_A": 2.049, "bader_charge_e": 2.09}, "Sr": {"coordination": 6.0, "bond_A": 2.34, "bader_charge_e": 1.37}, "N": {"coordination": 5.3, "bond_A": 2.045, "bader_charge_e": -2.39}}}, "r²SCAN": {"a_A": 4.199}, "PBEsol": {"a_A": 4.191}, "LDA": {"a_A": 4.156}, "gap_eV": {"r²SCAN+rVV10": 1.81, "r²SCAN": 1.86, "PBEsol": 1.45, "LDA": 1.41, "HSE06": 2.68}, "last_filled_and_first_empty_levels'_shifts_from_the_wurtzite_phase_eV": {"HSE06": [0.1, -0.05]}}, "zinc blende": {"search": "PET-MAD relaxed 51 starts, of which 51 kept this phase, and r²SCAN+rVV10 refined 2.", "r²SCAN+rVV10": {"a_A": 4.473, "volume_per_cation_site_A3": 22.37, "by_element": {"Al": {"coordination": 4.0, "bond_A": 1.902, "bader_charge_e": 2.48}, "Ti": {"coordination": 3.9, "bond_A": 1.933, "bader_charge_e": 2.02}, "Sr": {"coordination": 4.0, "bond_A": 2.369, "bader_charge_e": 1.41}, "N": {"coordination": 3.7, "bond_A": 1.907, "bader_charge_e": -2.36}}}, "r²SCAN": {"a_A": 4.479}, "PBEsol": {"a_A": 4.48}, "LDA": {"a_A": 4.443}, "gap_eV": {"r²SCAN+rVV10": 1.91, "r²SCAN": 1.91, "PBEsol": 1.6, "LDA": 1.61, "HSE06": 2.75}, "last_filled_and_first_empty_levels'_shifts_from_the_wurtzite_phase_eV": {"HSE06": [0.04, -0.04]}}}, "r²SCAN+rVV10_structure_of_the_wurtzite_phase": {"cell_A": [[9.578, 0.0, 0.0], [0.0, 11.059, 0.0], [0.0, 0.0, 10.125]], "fractional_positions": {"Al": "0.0011 0.9979 0.9995; 0.1642 0.2479 0.9950; 0.0004 0.1640 0.2473; 0.1570 0.4064 0.2525; 0.9964 0.9983 0.5006; 0.1611 0.2556 0.4983; 0.9963 0.1660 0.7472; 0.1595 0.4077 0.7438; 0.0063 0.5015 0.9939; 0.1597 0.7522 0.0119; 0.9981 0.6665 0.2567; 0.1599 0.9219 0.2488; 0.9955 0.5022 0.5059; 0.1537 0.7542 0.4981; 0.9978 0.6694 0.7484; 0.1560 0.9168 0.7592; 0.3304 0.9934 0.9897; 0.5010 0.2576 0.0085; 0.3311 0.1727 0.2411; 0.5047 0.4089 0.2453; 0.5002 0.2511 0.4911; 0.3321 0.1567 0.7575; 0.3266 0.4942 0.0271; 0.5012 0.7447 0.0103; 0.5058 0.9240 0.2584; 0.5090 0.7521 0.4987; 0.5008 0.9109 0.7540; 0.8312 0.2595 0.9888; 0.6684 0.1626 0.2595; 0.6715 0.9967 0.5037; 0.8359 0.2471 0.4995; 0.6648 0.1673 0.7366; 0.8387 0.4204 0.7490; 0.6701 0.5031 0.0040; 0.8424 0.7483 0.9947; 0.8362 0.9214 0.2601; 0.6759 0.5019 0.4999; 0.8378 0.7526 0.5051; 0.6782 0.6721 0.7465; 0.8426 0.9141 0.7469", "Sr": "0.3300 0.0138 0.5036; 0.5026 0.4043 0.7554; 0.3308 0.6631 0.7637; 0.6684 0.0105 0.9875", "Ti": "0.3282 0.6696 0.2352; 0.3271 0.4916 0.4737; 0.8391 0.4139 0.2468; 0.6743 0.6711 0.2508", "N": "0.9954 0.0030 0.1879; 0.1593 0.2493 0.1815; 0.9996 0.1653 0.4373; 0.1415 0.4151 0.4341; 0.0001 0.0057 0.6889; 0.1642 0.2430 0.6910; 0.9949 0.1673 0.9380; 0.1718 0.4163 0.9387; 0.0038 0.5022 0.1864; 0.1555 0.7529 0.1991; 0.9935 0.6613 0.4415; 0.1353 0.9057 0.4267; 0.0028 0.5001 0.6941; 0.1385 0.7652 0.6809; 0.0070 0.6629 0.9410; 0.1621 0.9128 0.9519; 0.3335 0.0009 0.1953; 0.5078 0.2436 0.1938; 0.3275 0.2146 0.4172; 0.5180 0.4186 0.4380; 0.3269 0.9913 0.7356; 0.4904 0.2090 0.6669; 0.3364 0.1708 0.9480; 0.4964 0.4270 0.9944; 0.3265 0.4901 0.2200; 0.5070 0.7545 0.1999; 0.3320 0.6734 0.4363; 0.5254 0.9056 0.4375; 0.3023 0.4787 0.6474; 0.5296 0.7579 0.6789; 0.3281 0.6608 0.0100; 0.4751 0.8909 0.9375; 0.6726 0.0011 0.2186; 0.8322 0.2486 0.1861; 0.6713 0.1672 0.4450; 0.8364 0.4140 0.4358; 0.6734 0.9982 0.7009; 0.8355 0.2551 0.6861; 0.6603 0.2155 0.9155; 0.8383 0.4255 0.9430; 0.6727 0.5015 0.1964; 0.8398 0.7534 0.1906; 0.6754 0.6652 0.4363; 0.8351 0.9150 0.4483; 0.6976 0.5152 0.6805; 0.8384 0.7512 0.6905; 0.6689 0.6662 0.9458; 0.8653 0.8998 0.9287"}}, "run_times": ["one phase's search with PET-MAD, and its r²SCAN+rVV10 relaxations in our DFT code, 6 runs (96 atoms): 112 to 206 s each on 8 vCPUs (AMD EPYC, AMD EPYC 9755, Intel Xeon).", "one route's r²SCAN+rVV10 relaxations and elastic bands in our DFT code, with starts and steps from PET-MAD (96 atoms): 761 s on 8 vCPUs (AMD EPYC 9755).", "r²SCAN+rVV10 single points in our DFT code, with a search for lower electronic states and Bader charges (96 atoms): 707 s on 8 vCPUs (AMD EPYC 9755).", "the phases, bands and saddle relaxed again in r²SCAN, in our DFT code, with steps from PET-MAD (96 atoms): 292 s on 8 vCPUs (AMD EPYC 9755).", "r²SCAN single points in our DFT code, with a search for lower electronic states (96 atoms): 574 s on 8 vCPUs (AMD EPYC 9755).", "the phases, bands and saddle relaxed again in PBEsol, in our DFT code, with steps from PET-MAD (96 atoms): 460 s on 8 vCPUs (AMD EPYC 9755).", "PBEsol single points in our DFT code, with a search for lower electronic states (96 atoms): 80 s on 8 vCPUs (AMD EPYC 9755).", "the phases, bands and saddle relaxed again in LDA, in our DFT code, with steps from PET-MAD (96 atoms): 407 s on 8 vCPUs (AMD EPYC 9755).", "LDA single points in our DFT code, with a search for lower electronic states (96 atoms): 67 s on 8 vCPUs (AMD EPYC 9755).", "HSE06 single points in our DFT code, with a search for lower electronic states (96 atoms): 35 s on one H100."]}